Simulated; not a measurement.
{"formula": "BiInGeO5", "space_group": "C2/c", "property": "band gap", "method": {"name": "HSE06, without phonons or spin–orbit coupling, but for the values that name the coupling", "program": "dft", "known_error": "In our tests on 56 compounds of Tl, Pb or Bi, HSE06 without spin–orbit coupling missed the measured gap by 0.5 eV on average, and was usually too wide."}, "notes": ["HSE06's band edges were sought on its k-mesh, at points where the ground state's bands lie at or near their edges, and where its own levels pointed to a narrower gap. So a place that symmetry doesn't fix is usually taken from those bands, and is only rough.", "The change that spin–orbit coupling makes to the gap is from HSE06 made self-consistent with it.", "In our tests on 16 gaps under 4 eV, HSE06 with the coupling was 0.2 eV narrower than measured on average, and it can be 1 eV narrower in an ionic crystal.", "Coordinates of k are in the reciprocal axes of the conventional cell."], "structure": {"cell": {"a": 6.829, "b": 9.522, "c": 7.223, "beta": 112.88}, "sites": [["Bi", "4e", 0, 0.3184, 0.25], ["In", "4a", 0, 0, 0], ["Ge", "4e", 0, 0.6741, 0.25], ["O", "4e", 0, 0.0971, 0.25], ["O", "8f", 0.1184, 0.2183, 0.6192], ["O", "8f", 0.177, 0.4317, 0.9387]], "relaxed_in": "r²SCAN", "starting_structure": "a calculated one from the Alexandria database"}, "values": {"band_gap_eV": 4.02, "gap_type": "direct", "valence_top_at": "near k = (0.21, 0.03, −0.21)", "conduction_bottom_at": "near k = (0.21, 0.03, −0.21)", "least_direct_gap_eV": 4.02, "band_gap_with_spin_orbit_eV": 3.59, "gap_type_with_spin_orbit": "indirect, but nearly direct", "least_direct_gap_with_spin_orbit_eV": 3.6}, "ground_state": {"method": "r²SCAN", "program": "dft", "energy_above_hull_meV_per_atom": 50, "band_gap_eV": 3.23, "band_gap_with_spin_orbit_eV": 2.82, "magnetic_order": "none"}, "notes_on_the_results": {"notes": ["The valence bands are as high at a point near k = (0.29, 0, −0.33), to within 0.01 eV."]}, "run_times": {"this_property": ["HSE06 single point with band energies, 2 runs (16 atoms): 22 s (3×3×3 k-mesh, bands at 4 k-points) and 24 s (24 k-points, bands at 6 k-points) on 16 vCPUs (AMD EPYC).", "HSE06+SOC single point with band energies (16 atoms, 3×3×3 k-mesh, bands at 4 k-points): 2.6 min on 16 vCPUs (AMD EPYC).", "Together these used 54 vCPU-minutes."]}}